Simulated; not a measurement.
{"series": "CH2CHCHCHO* + O* → CH2CHCHCO* + OH*, on the clean faces of conductors", "what_changes": "the face", "about": "These values are gathered from the members' own records, and the series may have further members that aren't given here. A pair of members is compared in the methods that have both. The methods disagree on it if two put it in opposite orders, each by more than any stated margin, and it's otherwise too close to tell if one is within that margin. Signs are counted likewise. A percentage is null where the mean size is within the margin. Agreement between methods doesn't show that they're right.", "quantities": [{"quantity": "the reaction's energy, in eV", "methods_and_checks": ["Plane-wave PAW DFT. rev-vdW-DF2 made the structures and vibrations, from starts that learned potentials proposed, and r²SCAN+rVV10, optB88-vdW and RPBE are single points on those structures. optB88-vdW is close kin to rev-vdW-DF2, so their agreement shows little, and RPBE has no dispersion, so it binds large fragments too weakly. A star marks what is adsorbed. Each fragment is alone in its cell on a clean face, where a film that grows is crowded and rough. Energies are electronic, with no zero-point energy unless they say so. Against 9 binding energies of H, O and small molecules on Ru, Rh and Ir, derived from measurements, the mean absolute error was 0.33 eV (29% of the mean size) in rev-vdW-DF2, 0.49 (43%) in r²SCAN+rVV10, 0.33 (29%) in optB88-vdW and 0.29 (25%) in RPBE. In rev-vdW-DF2, all of them were too strong. RPBE's error is mostly that of NH₃ and two alkanes, which it binds too weakly or not at all. In rev-vdW-DF2, 7 differences between them of over 0.2 eV (0.61 on average) were 25% off, and 100% had the right sign. So rev-vdW-DF2 missed our pass mark (0.2 eV and 25%, with differences under 50% off and 85% right in sign). Trends between faces are barely tested. No measured case had a halogen, a precursor or a large ligand, or was on Mo or a compound."], "members": [{"member": "Ir(211)", "rev-vdW-DF2": 0.31, "r²SCAN+rVV10": 0.39, "optB88-vdW": 0.3, "RPBE": 0.18}, {"member": "Rh(111)", "rev-vdW-DF2": -0.03, "r²SCAN+rVV10": -0.08, "optB88-vdW": 0.04, "RPBE": 0.06}, {"member": "Rh(211)", "rev-vdW-DF2": 0.02, "r²SCAN+rVV10": -0.1, "optB88-vdW": 0.09, "RPBE": 0.32}, {"member": "Ru(0001)", "rev-vdW-DF2": 0.39, "r²SCAN+rVV10": 0.45, "optB88-vdW": 0.42, "RPBE": 0.36}], "agreement": {"margin": 0.05, "all methods but RPBE": {"on_each_member's_sign": {"agree": 2, "disagree": 1, "too_close_to_tell": 1}, "on_each_pair's_order": {"agree": 5, "disagree": 0, "too_close_to_tell": 1}}, "all methods": {"on_each_member's_sign": {"agree": 2, "disagree": 2}, "on_each_pair's_order": {"agree": 3, "disagree": 1, "too_close_to_tell": 2}}, "r²SCAN+rVV10 against rev-vdW-DF2": {"on_each_member's_sign": {"agree": 2, "disagree": 0, "too_close_to_tell": 2}, "on_each_pair's_order": {"agree": 5, "disagree": 0, "too_close_to_tell": 1}, "mean_difference": -0.0075, "mean_absolute_difference_as_percent_of_the_mean_size": 41.3, "mean_absolute_difference_in_changes_between_members_as_percent_of_their_mean_size": 45.8}, "optB88-vdW against rev-vdW-DF2": {"on_each_member's_sign": {"agree": 2, "disagree": 0, "too_close_to_tell": 2}, "on_each_pair's_order": {"agree": 5, "disagree": 0, "too_close_to_tell": 1}, "mean_difference": 0.04, "mean_absolute_difference_as_percent_of_the_mean_size": 24.0, "mean_absolute_difference_in_changes_between_members_as_percent_of_their_mean_size": 18.1}, "RPBE against rev-vdW-DF2": {"on_each_member's_sign": {"agree": 2, "disagree": 0, "too_close_to_tell": 2}, "on_each_pair's_order": {"agree": 3, "disagree": 1, "too_close_to_tell": 2}, "mean_difference": 0.0575, "mean_absolute_difference_as_percent_of_the_mean_size": 73.3, "mean_absolute_difference_in_changes_between_members_as_percent_of_their_mean_size": 91.0}}}, {"quantity": "the barrier, as the rise from the reactants to the highest of them, the top and the products, in eV", "methods_and_checks": ["Plane-wave PAW DFT. rev-vdW-DF2 made the structures and vibrations, from starts that learned potentials proposed, and r²SCAN+rVV10, optB88-vdW and RPBE are single points on those structures. optB88-vdW is close kin to rev-vdW-DF2, so their agreement shows little, and RPBE has no dispersion, so it binds large fragments too weakly. A star marks what is adsorbed. Each fragment is alone in its cell on a clean face, where a film that grows is crowded and rough. Energies are electronic, with no zero-point energy unless they say so. Against 15 barriers of small molecules on Ru, Rh, Ir and NiAl, derived from measurements (three are those of functionals that match molecular beams, one of them RPBE), the mean absolute error was 0.41 eV (46% of the mean size) in rev-vdW-DF2, 0.50 (55%) in r²SCAN+rVV10, 0.35 (39%) in optB88-vdW and 0.16 (18%) in RPBE. On average rev-vdW-DF2 put the 7 from the gas 0.56 eV (77%) too low, the 5 splittings on the surface 0.29 eV (31%) too low and the 3 recombinations 0.28 eV (22%) too high. In rev-vdW-DF2, 29 differences between them of over 0.2 eV (0.87 on average) were 58% off, and 86% had the right sign. So rev-vdW-DF2 missed our pass mark (0.2 eV and 25%, with differences under 50% off and 85% right in sign). RPBE met it. Trends between faces are barely tested. No measured case had a halogen, a precursor or a large ligand, or was on Mo or a silicide."], "members": [{"member": "Ir(211)", "rev-vdW-DF2": 2.33, "r²SCAN+rVV10": 2.46, "optB88-vdW": 2.39, "RPBE": 2.57}, {"member": "Rh(111)", "rev-vdW-DF2": 1.31, "r²SCAN+rVV10": 1.38, "optB88-vdW": 1.41, "RPBE": 1.42}, {"member": "Rh(211)", "rev-vdW-DF2": 1.51, "r²SCAN+rVV10": 1.55, "optB88-vdW": 1.57, "RPBE": 1.78}, {"member": "Ru(0001)", "rev-vdW-DF2": 1.42, "r²SCAN+rVV10": 1.52, "optB88-vdW": 1.49, "RPBE": 1.45}], "agreement": {"margin": 0.05, "all methods but RPBE": {"on_each_member's_sign": {"agree": 4, "disagree": 0}, "on_each_pair's_order": {"agree": 5, "disagree": 0, "too_close_to_tell": 1}}, "all methods": {"on_each_member's_sign": {"agree": 4, "disagree": 0}, "on_each_pair's_order": {"agree": 4, "disagree": 0, "too_close_to_tell": 2}}, "r²SCAN+rVV10 against rev-vdW-DF2": {"on_each_member's_sign": {"agree": 4, "disagree": 0}, "on_each_pair's_order": {"agree": 5, "disagree": 0, "too_close_to_tell": 1}, "mean_difference": 0.085, "mean_absolute_difference_as_percent_of_the_mean_size": 5.2, "mean_absolute_difference_in_changes_between_members_as_percent_of_their_mean_size": 9.5}, "optB88-vdW against rev-vdW-DF2": {"on_each_member's_sign": {"agree": 4, "disagree": 0}, "on_each_pair's_order": {"agree": 6, "disagree": 0}, "mean_difference": 0.0725, "mean_absolute_difference_as_percent_of_the_mean_size": 4.4, "mean_absolute_difference_in_changes_between_members_as_percent_of_their_mean_size": 4.1}, "RPBE against rev-vdW-DF2": {"on_each_member's_sign": {"agree": 4, "disagree": 0}, "on_each_pair's_order": {"agree": 5, "disagree": 0, "too_close_to_tell": 1}, "mean_difference": 0.162, "mean_absolute_difference_as_percent_of_the_mean_size": 9.9, "mean_absolute_difference_in_changes_between_members_as_percent_of_their_mean_size": 27.0}}}]}